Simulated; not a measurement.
{"formula": "Rb4U5O16Cl2", "space_group": "P2_1/c", "property": "spin–orbit splittings at the band edges", "method": {"name": "r²SCAN with spin–orbit coupling", "program": "dft", "known_error": "In our tests on 11 semiconductors with no atom heavier than tellurium, r²SCAN's split-off energies were typically 5% under the measured ones (in Carrier and Wei, arXiv:cond-mat/0403409), while its gaps are usually too narrow, and its spin splittings have had only one test against measurement (Sakano et al., arXiv:1205.3005)."}, "notes": ["The bands, and so the gap, were made self-consistent with spin–orbit coupling, with no atom moved.", "The crystal has an inversion, which with time reversal keeps every level twofold, so no band's spins are split.", "Coordinates of k are in the reciprocal axes of the conventional cell.", "The remaining notes are on the crystal's structure and ground state.", "Where empty 5f levels set the gap, that in r²SCAN can be far narrower than a hybrid functional's, and we haven't tested it against measurement.", "With spin–orbit coupling a gap in r²SCAN is usually too narrow, so it needn't be nearer the real one than the gap without."], "caution": "The crystal's structure or ground state is in some doubt; see the notes after the results.", "values": {"r²SCAN_gap_without_the_coupling_eV": 1.67, "r²SCAN_gap_with_the_coupling_eV": 1.36, "valence_top_at": "Γ", "conduction_bottom_at": "zone-boundary point k = (0, 0.5, 0.5)", "valence_spin_splitting_meV": 0, "valence_spin_splitting_coefficient_α_eV_Å": 0, "conduction_spin_splitting_meV": 0, "conduction_spin_splitting_coefficient_α_eV_Å": 0}, "structure": {"cell": {"a": 10.298, "b": 7.018, "c": 15.75, "beta": 115.87}, "sites": [["Rb", "4e", 0.11, 0.1296, 0.3], ["Rb", "4e", 0.4776, 0.7375, 0.9837], ["U", "2a", 0, 0, 0], ["U", "4e", 0.1949, 0.0298, 0.5963], ["U", "4e", 0.4324, 0.5144, 0.7217], ["O", "4e", 0.013, 0.7031, 0.0181], ["O", "4e", 0.1177, 0.0542, 0.6799], ["O", "4e", 0.169, 0.0434, 0.1118], ["O", "4e", 0.26, 0.0196, 0.5048], ["O", "4e", 0.359, 0.6739, 0.1854], ["O", "4e", 0.3757, 0.001, 0.3173], ["O", "4e", 0.3848, 0.2005, 0.6856], ["O", "4e", 0.488, 0.5242, 0.6267], ["Cl", "4e", 0.1658, 0.5323, 0.4063]], "relaxed_in": "r²SCAN", "starting_structure": "a measured one from the Crystallography Open Database"}, "ground_state": {"method": "r²SCAN", "program": "dft", "energy_above_hull_meV_per_atom": 0, "magnetic_order": "none"}, "notes_on_the_results": {"notes": ["Without the coupling, neither edge is a threefold level that lies clear of the other bands, so no split-off energy is given.", "The remaining notes are on the crystal's structure and ground state.", "The ground state's band edges weren't searched for again with spin–orbit coupling, so its gap with that may be too wide."]}, "run_times": {"this_property": ["r²SCAN+SOC single point with band energies (54 atoms, 12 k-points, with a search for the band edges over many further k-points): 2.3 min on 16 vCPUs (Intel Xeon)."]}}